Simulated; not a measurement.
{"defect": "a vacancy of O", "passivant": "2 H", "place": "0.6 Å into the amorphous Si₄O₅N₂ from interface 1, Si(001) under Si₄O₅N₂", "stack": "Si₄O₅N₂ on Si(001)", "series": ["the passivants of one O vacancy (at O213, a vacancy of O) in a stack of Si₄O₅N₂ on Si(001), by the passivant", "2 H at the O vacancy of amorphous Si₄O₅N₂ in a stack of Si₄O₅N₂ on Si(001), by its depth at interface 1, Si(001) under Si₄O₅N₂"], "model": "The clean cell has 236 atoms and is 11.5 × 11.5 Å in the plane. It repeats 18 Å of Si and 11 Å of amorphous Si₄O₅N₂, with no vacuum. In the plane the Si has r²SCAN's lattice constant (a = 5.444 Å). The film is one small, fully bonded network of about 2.4 g/cm³, which stands in for the glass. The channel's atoms with one, two and three bonds to O or N number 4, 4 and 1 at interface 1, and 4, 5 and 3 at interface 2. The cell is one of 48 networks that were annealed by switching bonds under a model of springs, with six H atoms on chosen sorts of site. The learned potential PET-MAD relaxed the lowest, and r²SCAN chose among eight for a low energy, a clean gap, a small field in the channel and a usual density. The cell was aged until 47 anneals and pushes with PET-MAD proposed nothing that r²SCAN put 0.01 eV lower. r²SCAN then relaxed its atoms and its period. A real interface has many local structures, and this is only one.", "method": "Plane-wave PAW DFT in our DFT code, with waves that fade out about a cutoff of 510 eV and end at 561, the one k-point (¼, ¼, ¼) and 0.01 eV of Gaussian smearing. The meta-GGA r²SCAN and the screened hybrid HSE06 each relaxed all the atoms, at a fixed lattice. The learned potential PET-MAD, which knows no charge, relaxed 48 starts of the bare defect and 54 with the passivant, and proposed their forms. Rough neutral single points, and then the relaxed states' orbitals, suggested which charges could be stable with the Fermi level between about -1.6 and 2.7 eV on HSE06's scale below. No charge past ±4 was tried, nor past ±2 in a cell that differs from the clean one only by an O atom or an added H. r²SCAN relaxed the likeliest forms, and any that were built by rule, with the charge +2, +1, 0, −1 or −2 when bare and +4, +2, +1 or 0 with the passivant. In each charge that the bare defect or the passivated one held, it also relaxed any new form among the lowest two that another learned potential found from those forms and 32 or more distortions. For the bare and the passivated defect that search had two rounds, whose starts and forms are counted together, repeats included. The second had more and other distortions, and handed up to twice as many forms to r²SCAN. HSE06 relaxed the lowest of them, and further starts. Each charge's lowest state was then solved again with a free spin and a search for lower electronic states. A charge counts only if it stays at the defect, and its periodic images are removed by this study's own solution of Komsa and Pasquarello's model for layered dielectrics. The single points are only of the charges that HSE06 holds. So small a cell can't show a shallow level. A layer's band edges are calculated apart, in the same functional on a k-mesh, and lined up by the potential at its inner atoms. They are the bulk material's, and lack a thin layer's confinement, though a monolayer's are those of the lone sheet. A crystal's have r²SCAN's shift from spin–orbit coupling, which nothing else has, and a glass's lie in the tails of its bands. No energy has vibrations or temperature.", "known_errors": "Against 10 measured activation energies of H₂'s reaction with dangling bonds and of the H's loss, with zero-point terms, HSE06 was 0.35 eV off on average (16% of their size). That missed our marks, but beat predicting no change between like cases. The others' mean misses were: HISS 0.36 eV (17%), r²SCAN 0.39 eV (18%). At the Si and Ge of a channel, its barriers counted from H₂ in the gas were on average 0.33 eV too low (21%), and its energies to free an H atom 0.48 eV too high (18%). Some of the measured barriers count from H₂ dissolved in the oxide, which could move that first error by 0.1 eV (6%) either way. Those are all in Si, SiGe, SiC or SiO₂, and no other material's, passivant's or step's energy was checked. r²SCAN's anharmonic X–H stretches were on average 2.6% from 12 measured ones, some of them on free surfaces. That failed our check, as it did no better between like cases than predicting no change. Against 10 measured levels of dangling bonds at Si and SiC under SiO₂, HSE06 was 0.58 eV off on average (28% of the gap). That failed our check, as it did no better between like cases than predicting no change. On Si its +1/0 levels were on average 0.31 eV too low (28%), and its 0/−1 levels 0.13 eV too high (12%). On SiC those of a C adatom over a second-layer C, which may not be the measured centre, were 2.01 eV too high (62%). Against 46 measured levels of main-group defects in bulk crystals, placed in the middle of such stacks' channels, HSE06 gave a value for 43, and was 0.13 eV off on average (7% of the gap). That missed our marks, but beat predicting no change between like cases. Against 24 measured levels of transition metals placed likewise, HSE06 was 0.18 eV off on average (13% of the gap). That passed our check. Against 9 measured levels in insulators, which are less surely assigned, HSE06 gave a value for 7, and was 0.54 eV off on average (8% of the insulator's calculated gap), mostly too low. That missed our marks, but beat predicting no change between like cases. Against 36 measured valence offsets at insulators, HSE06 was 0.73 eV off on average (36% of their size), mostly too low. That missed our marks, but beat predicting no change between like cases. HSE06's isotropic hyperfine couplings were a median of 22% from 9 measured ones. That missed our marks, but beat predicting no change between like cases. A 4×4 k-mesh moved r²SCAN's formation energies of seven defects by up to 0.03 eV (about 1%) in a stack on Si that is 12 Å wide, and a Si vacancy's by 0.18 eV (about 5%) in one of 11 Å. The search for forms had one round unless the method says two, and it can miss a lower one, above all in a glass. After one round, a harder search put some charge over 0.1 eV lower in r²SCAN in 18 of 70 random defects, by 0.55 eV on average (19% of those formation energies) and up to 1.3. After two, a third round did so in 8 of 50 others, by 0.47 eV on average (23% of those formation energies) and up to 1.0. A state with fewer than two unpaired electrons had our DFT code's light search for lower electronic states, and its standard one lowered none of 180 such states. In 139 defects, VASP's r²SCAN levels on the same structures differed by 0.02 eV on average (0.8% of the first layer's HSE06 gap). In 73 cases drawn at random, a wider search from another seed found a passivated form over 0.1 eV lower in r²SCAN for 21, by up to 3.44 eV (74% of its binding energy). In 69 cases, VASP's r²SCAN binding energy on the same structures differed by 0.03 eV on average (0.5%).", "notes": ["The lone interstitial: In HSE06's charge +1 it brings the new bond N138–H237. In HSE06's charge −1 it brings the new bond Si176–H237.", "At a level outside the gap of Si, one of the two charges would in time give its carrier to those bands. It stays at the defect here, since this thin cell's gap is wider or its own atoms hold it.", "Bare: The defect may have further levels in its own layer's wider gap, since a charge whose orbital lies in the bands of Si can't be kept on it here.", "With the passivant: The defect may have further levels in its own layer's wider gap, since a charge whose orbital lies in the bands of Si can't be kept on it here."], "conventions": "Edges, levels and orbitals count from each functional's own valence edge of Si, where that layer comes nearest to the bare defect, though a lone interstitial inside that layer counts from the edge at its own place. A built-in field makes that edge vary with depth, which moves any energy that changes the charge. A binding energy is what it takes to remove the passivant, and a reaction energy is negative where passivation gives energy off. An energy at an edge or at mid-gap has the Fermi level there in Si, and each defect in its lowest held charge. Atoms keep their numbers in the clean stack, added ones follow those, and z runs across the layers. Each near atom is at its periodic image nearest the defect, so a bond may cross the cell's edge. An IAO charge is an atom's charge in our DFT code's intrinsic atomic orbitals.", "band_edges_eV": {"HSE06": {"Si": {"valence": 0.0, "conduction": 1.13}, "amorphous Si₄O₅N₂": {"valence": -2.47, "conduction": 3.53}}, "HISS": {"Si": {"valence": 0.0, "conduction": 1.41}, "amorphous Si₄O₅N₂": {"valence": -2.8, "conduction": 4.06}}, "TASK": {"Si": {"valence": 0.0, "conduction": 1.0}, "amorphous Si₄O₅N₂": {"valence": -2.36, "conduction": 4.27}}, "r²SCAN": {"Si": {"valence": 0.0, "conduction": 0.76}, "amorphous Si₄O₅N₂": {"valence": -2.08, "conduction": 2.96}}, "G₀W₀ from HSE06, in the bulk crystal, on HSE06's scale, with no like correction to the defect's levels": {"known_error": "G₀W₀'s edges aren't shown to be better than the hybrids'. It has no vertex terms or vibrations, its gap of Si is 1.41 eV, or 26% over the 1.12 measured at room temperature, and a start from r²SCAN made seven crystals' gaps 6 to 15% narrower.", "Si": {"valence": -0.55, "conduction": 0.86}}}, "binding_energy_eV": {"against 2 free H atoms": {"with both in charge +2": {"HSE06": 4.74, "HISS": 4.82, "r²SCAN": 4.79}, "with both in charge +1": {"HSE06": 4.91, "HISS": 5.01, "r²SCAN": 4.93}, "with both in charge 0": {"HSE06": 6.3, "HISS": 6.64, "r²SCAN": 6.35}, "at the valence edge": {"HSE06": 6.3, "HISS": 6.64, "r²SCAN": 6.35}, "at mid-gap": {"HSE06": 6.3, "HISS": 6.64, "r²SCAN": 6.35}, "at the conduction edge": {"HSE06": 6.3, "HISS": 6.64, "r²SCAN": 6.35}}, "against 2 separate atoms of interstitial H, as found at one place 4.3 Å into the amorphous Si₄O₅N₂": {"at the valence edge, where HSE06 gives that the charge +1": {"HSE06": 3.01, "r²SCAN": 3.62}, "at mid-gap, where HSE06 gives that the charge +1": {"HSE06": 4.13, "r²SCAN": 4.2}, "at the conduction edge, where HSE06 gives that the charge −1": {"HSE06": 3.37, "r²SCAN": 3.44}}}, "reaction_energy_at_mid-gap_eV": {"exchanging atoms with H₂ molecules": {"HSE06": -1.77, "HISS": -2.12, "r²SCAN": -1.68}}, "effect on the gap of Si": {"bare, it is neutral across the gap; with the passivant, it is neutral across the gap": ["HSE06", "HISS", "TASK", "r²SCAN"]}, "lowest_held_charges_as_the_Fermi_level_rises_through_that_gap": {"bare": {"HSE06": ["0"], "HISS": ["0"], "TASK": ["0"], "r²SCAN": ["0"]}, "passivated": {"HSE06": ["0"], "HISS": ["0"], "TASK": ["0"], "r²SCAN": ["0"]}}, "charge_transition_levels_eV": {"bare": {"+2/+1, which are never the lowest together in HSE06": {"HSE06": -0.09, "HISS": 0.06, "TASK": -0.42, "r²SCAN": -0.43}, "+2/0": {"HSE06": -0.36, "HISS": -0.14, "TASK": -0.67, "r²SCAN": -0.63}, "+1/0, which are never the lowest together in HSE06": {"HSE06": -0.62, "HISS": -0.35, "TASK": -0.92, "r²SCAN": -0.83}, "0/−1": {"HSE06": 1.62, "HISS": 1.78, "TASK": 1.35, "r²SCAN": 1.3}, "−1/−2": {"HSE06": 1.94, "HISS": 2.35, "TASK": 1.97, "r²SCAN": 1.6}}, "passivated": {"+2/+1, which are never the lowest together in HSE06": {"HSE06": -0.25, "HISS": -0.12, "TASK": -0.54, "r²SCAN": -0.56}, "+2/0": {"HSE06": -1.13, "HISS": -1.05, "TASK": -1.58, "r²SCAN": -1.41}, "+1/0, which are never the lowest together in HSE06": {"HSE06": -2.01, "HISS": -1.97, "TASK": -2.62, "r²SCAN": -2.25}}}, "agreement_of_the_functionals": {"spread_of_the_binding_energy_at_mid-gap": "0.34 eV, or 5% of HSE06's binding energy", "all_give_the_reaction_with_the_elements_one_sign": true}, "bare_at_mid-gap_in_HSE06": [{"charge": "0", "net_spin_moment_mu_B": 0, "atoms": [{"atom": "Si157", "bonds_angstrom": {"O185": 1.618, "O202": 1.64, "N134": 1.76}, "bond_angles_degrees": [101.5, 103.5, 110.5], "iao_charge": 1.33, "iao_charge_in_the_clean_stack": 1.73}, {"atom": "Si117", "bonds_angstrom": {"O187": 1.635, "Si103": 2.433, "Si108": 2.589}, "bond_angles_degrees": [94.1, 100.7, 111.1], "iao_charge": 0.53, "iao_charge_in_the_clean_stack": 1.08}], "distances_across_the_defect_angstrom": {"Si157–Si117": 2.72}, "largest_move_of_a_host_atom_angstrom": {"within 5 Å": 0.25, "beyond": 0.07}, "included_correction_for_periodic_images_eV": 0.0}], "passivated_in_HSE06": [{"charge": "+2", "net_spin_moment_mu_B": 0, "atoms": [{"atom": "H237", "bonds_angstrom": {"N129": 1.03}, "iao_charge": 0.33}, {"atom": "H238", "bonds_angstrom": {"Si117": 1.497}, "iao_charge": -0.14}, {"atom": "Si157", "bonds_angstrom": {"O202": 1.559, "O185": 1.566, "N134": 1.642}, "bond_angles_degrees": [113.7, 116.1, 129.6], "iao_charge": 1.73, "iao_charge_in_the_clean_stack": 1.73}, {"atom": "Si117", "bonds_angstrom": {"H238": 1.497, "O187": 1.66, "Si103": 2.35, "Si108": 2.408}, "bond_angles_degrees": [99.5, 101.9, 106.3, 116.1, 116.1, 116.3], "iao_charge": 0.66, "iao_charge_in_the_clean_stack": 1.08}], "distances_across_the_defect_angstrom": {"Si157–Si117": 4.09}, "new_bonds_angstrom": {"Si117–H238": 1.5, "N129–H237": 1.03}, "largest_move_of_a_host_atom_angstrom": {"within 5 Å": 0.68, "beyond": 0.25}, "localised_orbitals": [{"eV": 1.15, "spin": "both", "filling": 0.0, "share_on_the_near_atoms": 0.47, "largest_shares": {"Si157": 0.13, "H238": 0.06, "N134": 0.05, "Si117": 0.05}}], "included_correction_for_periodic_images_eV": 0.49}, {"charge": "+1", "net_spin_moment_mu_B": 1, "atoms": [{"atom": "H237", "bonds_angstrom": {"N129": 1.029}, "iao_charge": 0.33}, {"atom": "H238", "bonds_angstrom": {"Si117": 1.486}, "iao_charge": -0.11}, {"atom": "Si157", "bonds_angstrom": {"O202": 1.62, "O185": 1.629, "N134": 1.752}, "bond_angles_degrees": [103.6, 104.6, 116.1], "iao_charge": 1.29, "iao_charge_in_the_clean_stack": 1.73}, {"atom": "Si117", "bonds_angstrom": {"H238": 1.486, "O187": 1.653, "Si103": 2.345, "Si108": 2.387}, "bond_angles_degrees": [100.7, 101.5, 108.8, 113.7, 115.3, 115.8], "iao_charge": 0.65, "iao_charge_in_the_clean_stack": 1.08}], "distances_across_the_defect_angstrom": {"Si157–Si117": 3.77}, "new_bonds_angstrom": {"Si117–H238": 1.49, "N129–H237": 1.03}, "largest_move_of_a_host_atom_angstrom": {"within 5 Å": 0.43, "beyond": 0.36}, "hirshfeld_spins": {"Si157": 0.57, "N134": 0.1}, "hyperfine_couplings_MHz": [{"atom": "Si157", "isotope": "Si-29", "isotropic": -1063.5, "principal_values": [-1176.6, -1007.7, -1006.1]}, {"atom": "O202", "isotope": "O-17", "isotropic": -79.3, "principal_values": [-99.5, -69.8, -68.5]}, {"atom": "Si117", "isotope": "Si-29", "isotropic": -62.5, "principal_values": [-78.0, -55.2, -54.4]}, {"atom": "O185", "isotope": "O-17", "isotropic": -65.0, "principal_values": [-77.5, -59.2, -58.4]}], "localised_orbitals": [{"eV": -0.96, "spin": "up", "filling": 1.0, "share_on_the_near_atoms": 0.58, "largest_shares": {"Si157": 0.28, "H238": 0.08, "N134": 0.07, "O202": 0.05}}, {"eV": 1.53, "spin": "down", "filling": 0.0, "share_on_the_near_atoms": 0.41, "largest_shares": {"Si157": 0.14, "H238": 0.06, "N134": 0.04, "Si117": 0.03}}], "included_correction_for_periodic_images_eV": 0.12}, {"charge": "0", "net_spin_moment_mu_B": 0, "atoms": [{"atom": "H237", "bonds_angstrom": {"Si157": 1.46}, "iao_charge": -0.18}, {"atom": "H238", "bonds_angstrom": {"Si117": 1.463}, "iao_charge": -0.11}, {"atom": "Si157", "bonds_angstrom": {"H237": 1.46, "O185": 1.611, "O202": 1.62, "N134": 1.728}, "bond_angles_degrees": [104.2, 105.5, 106.7, 110.4, 113.5, 116.8], "iao_charge": 1.48, "iao_charge_in_the_clean_stack": 1.73}, {"atom": "Si117", "bonds_angstrom": {"H238": 1.463, "O187": 1.636, "Si103": 2.338, "Si108": 2.368}, "bond_angles_degrees": [98.6, 105.4, 108.4, 111.7, 113.1, 118.0], "iao_charge": 0.68, "iao_charge_in_the_clean_stack": 1.08}], "distances_across_the_defect_angstrom": {"Si157–Si117": 4.01}, "new_bonds_angstrom": {"Si117–H238": 1.46, "Si157–H237": 1.46}, "largest_move_of_a_host_atom_angstrom": {"within 5 Å": 0.71, "beyond": 0.3}, "included_correction_for_periodic_images_eV": 0.0, "near_atoms_angstrom": {"H238": [-0.38, -0.36, -0.76], "H237": [0.25, 0.68, 0.67], "Si157": [0.92, 0.17, 1.86], "Si117": [-0.61, -1.68, -1.34], "O199": [-1.74, 1.36, -0.65], "O185": [0.52, -1.35, 2.21], "O187": [-0.69, -2.71, -0.08], "N134": [2.63, 0.13, 1.62], "Si115": [-0.99, 2.44, -1.71], "O188": [-2.59, 0.86, 1.65], "O202": [0.37, 1.09, 3.08], "Si182": [-3.13, 1.15, 0.16], "H119": [3.05, 0.26, -1.5], "Si103": [1.26, -1.78, -2.74], "Si100": [1.21, 2.15, -2.62], "Si112": [3.11, -1.24, -1.41], "Si118": [3.32, -1.42, 0.95], "Si108": [-2.63, -1.59, -2.59], "Si180": [3.49, 1.68, 1.6], "O231": [1.04, 4.05, 1.02], "Si154": [-0.88, 1.31, 4.09]}}], "hydrogen's_vibrations_in_r²SCAN": {"charge": "0", "stretches_with_only_that_bond's_atoms_moving_per_cm": [{"bond": "Si117–H238", "length_angstrom": 1.463, "with_H": {"harmonic": 2344, "anharmonic_fundamental": 2282}, "with_D": {"harmonic": 1687, "anharmonic_fundamental": 1654}}], "harmonic_modes_of_its_H_with_all_other_atoms_held_per_cm": [647, 738, 813, 889, 2299, 2328], "their_zero_point_energy_eV": {"H": 0.478, "D": 0.338}}, "higher_forms_with_the_passivant": {"charge +2": {"r²SCAN": [{"eV_higher": 0.3, "net_spin_moment_mu_B": 0, "new_bonds_angstrom": {"Si117–H237": 1.49, "O187–H238": 0.99}}, {"eV_higher": 0.86, "net_spin_moment_mu_B": 0, "new_bonds_angstrom": {"N129–H237": 1.03, "O199–H238": 1.01}}, {"eV_higher": 1.12, "net_spin_moment_mu_B": 0, "new_bonds_angstrom": {"N134–H237": 1.03, "O187–H238": 0.98}}, {"eV_higher": 1.23, "net_spin_moment_mu_B": 0, "new_bonds_angstrom": {"O185–H238": 1.0, "O199–H237": 1.02}}, {"eV_higher": 1.5, "net_spin_moment_mu_B": 0, "new_bonds_angstrom": {"N129–H238": 1.03, "O187–H237": 0.98}}, {"eV_higher": 2.04, "net_spin_moment_mu_B": 0, "new_bonds_angstrom": {"Si116–Si117": 2.38, "N129–H238": 1.03, "O199–H237": 0.97}, "broken_bonds_angstrom": {"Si115–O199": 2.77, "Si116–N136": 2.89}}]}, "charge +1": {"r²SCAN": [{"eV_higher": 0.32, "net_spin_moment_mu_B": 1, "new_bonds_angstrom": {"Si117–H237": 1.49, "O187–H238": 1.03}}, {"eV_higher": 1.69, "net_spin_moment_mu_B": 1, "new_bonds_angstrom": {"Si116–Si117": 2.39, "N129–H238": 1.03, "O199–H237": 0.97}, "broken_bonds_angstrom": {"Si115–O199": 2.69, "Si116–N136": 2.9}}, {"eV_higher": 2.77, "net_spin_moment_mu_B": 1, "new_bonds_angstrom": {"Si116–Si117": 2.4, "N129–H237": 1.03, "O185–H238": 1.01}, "broken_bonds_angstrom": {"Si116–N136": 2.99}}]}, "charge 0": {"r²SCAN": [{"eV_higher": 0.12, "net_spin_moment_mu_B": 0, "new_bonds_angstrom": {"Si117–H238": 1.47, "Si157–H237": 1.47}}, {"eV_higher": 1.38, "net_spin_moment_mu_B": 0, "new_bonds_angstrom": {"Si116–Si117": 2.4, "N134–H237": 1.03, "Si157–H238": 1.46}, "broken_bonds_angstrom": {"Si116–N136": 2.96}}, {"eV_higher": 1.69, "net_spin_moment_mu_B": 0, "new_bonds_angstrom": {"Si116–Si117": 2.4, "N129–H238": 1.03, "Si157–H237": 1.46}, "broken_bonds_angstrom": {"Si116–N136": 2.97}}, {"eV_higher": 1.97, "net_spin_moment_mu_B": 0, "new_bonds_angstrom": {"Si116–Si117": 2.4, "Si157–H237": 1.46, "O185–H238": 1.0}, "broken_bonds_angstrom": {"Si116–N136": 2.98}}, {"eV_higher": 3.06, "net_spin_moment_mu_B": 0, "new_bonds_angstrom": {"Si117–H238": 1.49, "N129–H237": 1.03}}]}}, "charges_tried_and_not_held_with_the_passivant": {"r²SCAN": {"+4": "a hole lay in the stack's own filled states, wholly or in part"}}, "run_times": ["r²SCAN relaxation in our DFT code, 54 runs (235 to 237 atoms): 60 to 963 s each on 16 vCPUs (AMD EPYC, AMD EPYC 9755, Intel Xeon, Intel Xeon 6975P-C).", "search of the defect's forms with the learned potential PET-MAD, 6 runs (235 to 237 atoms): 373 to 648 s each on 16 vCPUs (AMD EPYC, Intel Xeon).", "r²SCAN single point with a search for lower states in our DFT code, 9 runs (235 to 237 atoms): 89 to 739 s each on 16 vCPUs (AMD EPYC, Intel Xeon).", "r²SCAN rough single points on the proposed forms in our DFT code, 14 runs (235 to 237 atoms): 29 to 180 s each on 16 vCPUs (AMD EPYC, AMD EPYC 9755, Intel Xeon).", "relaxations with a learned potential, and not DFT, 18 runs (235 to 237 atoms): 5 to 14 s each on one shared H100.", "HSE06 relaxation in our DFT code, 6 runs (235 to 236 atoms): 245 to 1,806 s each on 16 vCPUs (AMD EPYC, Intel Xeon).", "HSE06 single point with a search for lower states in our DFT code, 4 runs (236 to 237 atoms): 29 to 33 s each on one H200.", "HSE06 single point with a search for lower states in our DFT code, 5 runs (235 atoms): 585 to 1,630 s each on 32 vCPUs (AMD EPYC, AMD EPYC 9755, Intel Xeon).", "HISS single point with a search for lower states in our DFT code, 5 runs (235 atoms): 586 to 2,258 s each on 32 vCPUs (AMD EPYC, AMD EPYC 9755, Intel Xeon).", "HISS single point with a search for lower states in our DFT code (236 atoms): 48 s on one H200.", "TASK single point with a search for lower states in our DFT code, 8 runs (235 to 237 atoms): 11 to 21 s each on one H100.", "TASK single point with a search for lower states in our DFT code (236 atoms): 90 s on 16 vCPUs (AMD EPYC).", "r²SCAN relaxation in our DFT code, 36 runs (236 to 237 atoms): 10 to 39 s each on one H100.", "r²SCAN single point with a search for lower states in our DFT code, 3 runs (237 atoms): 10 to 13 s each on one H100.", "HSE06 relaxation in our DFT code, 3 runs (237 atoms): 15 to 23 s each on one H100.", "HSE06 single point with a search for lower states in our DFT code, 3 runs (237 atoms): 30 to 41 s each on one H100.", "HISS single point with a search for lower states in our DFT code, 3 runs (237 atoms): 47 to 62 s each on one H100.", "r²SCAN displacements of hydrogen in our DFT code (237 atoms): 627 s on 16 vCPUs (AMD EPYC 9755).", "HSE06 relaxation in our DFT code, 4 runs (237 atoms): 14 to 27 s each on one H200."]}